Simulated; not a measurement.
{"material": "amorphous P₀.₇Ta₀.₃O₂.₅ on GaN", "family": "amorphous insulators on GaN and silicon carbide", "design": {"channel": "GaN", "host": "P", "guest": "Ta", "share": 0.3, "nitrogen": 0}, "what": "one periodic stack of amorphous P₀.₇Ta₀.₃O₂.₅ and GaN(0001), with two interfaces", "formula": "Ga120Ta9H18N120O84P21", "method": "Quenched from the melt with the learned potential PET-MAD, and partly relaxed in r²SCAN with the channel's inner planes held. The barriers use this stack's line-up, HSE06 edges for the channel, and dielectric-dependent PBE0 edges for the vibrating glass. The channel is two mirrored halves, whose backs are capped with hydrogen and face each other across a gap.", "check_against_measurements": {"summary": "Barriers for holes were compared with 18 photoemission values from three groups, mostly of simple oxides on GaN. A change of insulator within one group's values was 0.63 eV off, against 1.03 eV for predicting no change, but among the metal oxides alone it was hardly better than predicting no change. Barriers for electrons failed the same check (1.6 eV off, no better than no change), and oxynitrides, the interface's own dipole and the other properties are unchecked.", "properties": {"barrier for holes": {"bar": "missed, with an error in a change of 0.63 eV, where 0.5 was allowed and predicting no change gives 1.03", "least_change_taken_as_resolved": "0.65 eV"}}, "failed": {"barrier for electrons": "an error in a change of 1.63 eV, against a bar of 0.50 and 1.60 for predicting no change"}}, "known_limit": "Against 12 measured cases on GaN and SiC, ten of this method's conduction edges were within about 0.8 eV, as often high as low. MgO's was about 3 eV too low, and that of an oxide of Al and Ti 1.5 eV too high. So a change in the barrier for electrons between insulators was no better than predicting none.", "caveats": ["By our own rule, a cell is partly crystallised if its cations' strongest Bragg peak is over half a perfect crystal's. Glassy ones have 0.15 to 0.4 of it, and some lie between.", "The hybrid's gaps of these glasses can miss those of real films by about 2 eV either way. Silica's is 9.9 eV against a measured 8.9 (Afanas'ev and Stesmans, 2000), and MgO's barriers on GaN are 2.3 eV for holes and 0.1 for electrons, against a measured 1.2 and 2.8 (Supardan and colleagues, 2019)."], "quench_ps": 13.8, "partly_crystallised": false, "strongest_bragg_peak_of_the_cations": 0.252, "barriers_ev": {"electrons": 3.146, "holes": 0.401}, "r2scan_gap_at_one_k_point_ev": 1.039, "largest_force_left_ev_angstrom": 0.087, "structure_from_learned_potential": {"lattice_angstrom": [[9.567, 5.524, 0.0], [-9.567, 5.524, 0.0], [0.0, 0.0, 48.154]], "sites_fractional": [["Ga", 0.9995, 0.5014, 0.5814], ["Ga", 0.1672, 0.832, 0.5822], ["Ga", 0.0086, 0.0052, 0.5819], ["Ga", 0.1694, 0.334, 0.5806], ["Ga", 0.3319, 0.6693, 0.5791], ["Ga", 0.3385, 0.1684, 0.58], ["Ga", 0.4991, 0.5079, 0.5848], ["Ga", 0.665, 0.8335, 0.5818], ["Ga", 0.4946, 0.9951, 0.5848], ["Ga", 0.6716, 0.3357, 0.5838], ["Ga", 0.8383, 0.6716, 0.5812], ["Ga", 0.8295, 0.1594, 0.5838], ["N", 0.1638, 0.6643, 0.5679], ["N", 0.3329, 0.9982, 0.5688], ["N", 0.1726, 0.1701, 0.5677], ["N", 0.3337, 0.5012, 0.5686], ["N", 0.501, 0.8362, 0.568], ["N", 0.5068, 0.3433, 0.5709], ["N", 0.6676, 0.6671, 0.5699], ["N", 0.8365, 0.9976, 0.5697], ["N", 0.6635, 0.1636, 0.5711], ["N", 0.8333, 0.5012, 0.5687], ["N", 0.0055, 0.8392, 0.5685], ["N", 0.997, 0.33, 0.5706], ["Ga", 0.166, 0.6664, 0.5279], ["Ga", 0.3336, 0.9989, 0.5286], ["Ga", 0.1673, 0.1666, 0.5278], ["Ga", 0.3341, 0.5, 0.5283], ["Ga", 0.5007, 0.8349, 0.5282], ["Ga", 0.5021, 0.3362, 0.5293], ["Ga", 0.6664, 0.6664, 0.5291], ["Ga", 0.8338, 0.9995, 0.5289], ["Ga", 0.6655, 0.1656, 0.5298], ["Ga", 0.8329, 0.4999, 0.5285], ["Ga", 0.0012, 0.8345, 0.5284], ["Ga", 0.999, 0.3325, 0.5291], ["N", 0.0, 0.5, 0.5154], ["N", 0.1667, 0.8333, 0.5154], ["N", 0.0, 0.0, 0.5154], ["N", 0.1667, 0.3333, 0.5154], ["N", 0.3333, 0.6667, 0.5154], ["N", 0.3333, 0.1667, 0.5154], ["N", 0.5, 0.5, 0.5154], ["N", 0.6667, 0.8333, 0.5154], ["N", 0.5, 0.0, 0.5154], ["N", 0.6667, 0.3333, 0.5154], ["N", 0.8333, 0.6667, 0.5154], ["N", 0.8333, 0.1667, 0.5154], ["Ga", 0.0, 0.5, 0.4748], ["Ga", 0.1667, 0.8333, 0.4748], ["Ga", 0.0, 0.0, 0.4748], ["Ga", 0.1667, 0.3333, 0.4748], ["Ga", 0.3333, 0.6667, 0.4748], ["Ga", 0.3333, 0.1667, 0.4748], ["Ga", 0.5, 0.5, 0.4748], ["Ga", 0.6667, 0.8333, 0.4748], ["Ga", 0.5, 0.0, 0.4748], ["Ga", 0.6667, 0.3333, 0.4748], ["Ga", 0.8333, 0.6667, 0.4748], ["Ga", 0.8333, 0.1667, 0.4748], ["N", 0.1667, 0.6667, 0.4615], ["N", 0.3333, 1.0, 0.4615], ["N", 0.1667, 0.1667, 0.4615], ["N", 0.3333, 0.5, 0.4615], ["N", 0.5, 0.8333, 0.4615], ["N", 0.5, 0.3333, 0.4615], ["N", 0.6667, 0.6667, 0.4615], ["N", 0.8333, 1.0, 0.4615], ["N", 0.6667, 0.1667, 0.4615], ["N", 0.8333, 0.5, 0.4615], ["N", 0.0, 0.8333, 0.4615], ["N", 1.0, 0.3333, 0.4615], ["Ga", 0.1667, 0.6667, 0.4209], ["Ga", 0.3333, 1.0, 0.4209], ["Ga", 0.1667, 0.1667, 0.4209], ["Ga", 0.3333, 0.5, 0.4209], ["Ga", 0.5, 0.8333, 0.4209], ["Ga", 0.5, 0.3333, 0.4209], ["Ga", 0.6667, 0.6667, 0.4209], ["Ga", 0.8333, 1.0, 0.4209], ["Ga", 0.6667, 0.1667, 0.4209], ["Ga", 0.8333, 0.5, 0.4209], ["Ga", 0.0, 0.8333, 0.4209], ["Ga", 1.0, 0.3333, 0.4209], ["N", 0.0, 0.5, 0.4076], ["N", 0.1667, 0.8333, 0.4076], ["N", 0.0, 0.0, 0.4076], ["N", 0.1667, 0.3333, 0.4076], ["N", 0.3333, 0.6667, 0.4076], ["N", 0.3333, 0.1667, 0.4076], ["N", 0.5, 0.5, 0.4076], ["N", 0.6667, 0.8333, 0.4076], ["N", 0.5, 0.0, 0.4076], ["N", 0.6667, 0.3333, 0.4076], ["N", 0.8333, 0.6667, 0.4076], ["N", 0.8333, 0.1667, 0.4076], ["Ga", 0.0, 0.5, 0.3669], ["Ga", 0.1667, 0.8333, 0.3669], ["Ga", 0.0, 0.0, 0.3669], ["Ga", 0.1667, 0.3333, 0.3669], ["Ga", 0.3333, 0.6667, 0.3669], ["Ga", 0.3333, 0.1667, 0.3669], ["Ga", 0.5, 0.5, 0.3669], ["Ga", 0.6667, 0.8333, 0.3669], ["Ga", 0.5, 0.0, 0.3669], ["Ga", 0.6667, 0.3333, 0.3669], ["Ga", 0.8333, 0.6667, 0.3669], ["Ga", 0.8333, 0.1667, 0.3669], ["N", 0.1667, 0.6667, 0.3536], ["N", 0.3333, 1.0, 0.3536], ["N", 0.1667, 0.1667, 0.3536], ["N", 0.3333, 0.5, 0.3536], ["N", 0.5, 0.8333, 0.3536], ["N", 0.5, 0.3333, 0.3536], ["N", 0.6667, 0.6667, 0.3536], ["N", 0.8333, 1.0, 0.3536], ["N", 0.6667, 0.1667, 0.3536], ["N", 0.8333, 0.5, 0.3536], ["N", 0.0, 0.8333, 0.3536], ["N", 1.0, 0.3333, 0.3536], ["H", 0.3333, 1.0, 0.3324], ["H", 0.1667, 0.1667, 0.3324], ["H", 0.3333, 0.5, 0.3324], ["H", 0.5, 0.8333, 0.3324], ["H", 0.6667, 0.6667, 0.3324], ["H", 0.6667, 0.1667, 0.3324], ["H", 0.8333, 0.5, 0.3324], ["H", 0.0, 0.8333, 0.3324], ["H", 1.0, 0.3333, 0.3324], ["Ga", 0.0019, 0.506, 0.0018], ["Ga", 0.1682, 0.8371, 0.9982], ["Ga", 0.9997, 0.0031, 0.0013], ["Ga", 0.169, 0.3366, 0.0019], ["Ga", 0.328, 0.6648, 0.0001], ["Ga", 0.3337, 0.1689, 0.003], ["Ga", 0.5011, 0.5022, 0.0025], ["Ga", 0.6685, 0.8394, 0.0009], ["Ga", 0.503, 0.0101, 0.9996], ["Ga", 0.6673, 0.3348, 0.0009], ["Ga", 0.8342, 0.6734, 0.999], ["Ga", 0.8405, 0.1765, 0.9988], ["N", 0.1689, 0.6744, 0.0141], ["N", 0.3334, 0.0014, 0.0132], ["N", 0.1646, 0.1672, 0.0145], ["N", 0.3351, 0.5043, 0.0145], ["N", 0.4977, 0.8368, 0.0109], ["N", 0.5027, 0.3355, 0.0148], ["N", 0.667, 0.6704, 0.0135], ["N", 0.8342, 0.0076, 0.0138], ["N", 0.6716, 0.1703, 0.0136], ["N", 0.8324, 0.5054, 0.0123], ["N", 0.0025, 0.8358, 0.0129], ["N", 0.0056, 0.3411, 0.014], ["Ga", 0.1674, 0.6684, 0.0541], ["Ga", 0.3329, 0.9992, 0.0539], ["Ga", 0.1659, 0.1663, 0.0547], ["Ga", 0.3334, 0.5007, 0.0546], ["Ga", 0.4995, 0.8338, 0.0532], ["Ga", 0.5008, 0.3336, 0.0548], ["Ga", 0.6673, 0.6672, 0.0541], ["Ga", 0.8338, 0.0018, 0.054], ["Ga", 0.6678, 0.167, 0.0539], ["Ga", 0.833, 0.501, 0.0536], ["Ga", 0.0009, 0.8333, 0.0536], ["Ga", 0.0004, 0.3339, 0.0543], ["N", 0.0, 0.5, 0.0672], ["N", 0.1667, 0.8333, 0.0672], ["N", 0.0, 0.0, 0.0672], ["N", 0.1667, 0.3333, 0.0672], ["N", 0.3333, 0.6667, 0.0672], ["N", 0.3333, 0.1667, 0.0672], ["N", 0.5, 0.5, 0.0672], ["N", 0.6667, 0.8333, 0.0672], ["N", 0.5, 0.0, 0.0672], ["N", 0.6667, 0.3333, 0.0672], ["N", 0.8333, 0.6667, 0.0672], ["N", 0.8333, 0.1667, 0.0672], ["Ga", 0.0, 0.5, 0.1079], ["Ga", 0.1667, 0.8333, 0.1079], ["Ga", 0.0, 0.0, 0.1079], ["Ga", 0.1667, 0.3333, 0.1079], ["Ga", 0.3333, 0.6667, 0.1079], ["Ga", 0.3333, 0.1667, 0.1079], ["Ga", 0.5, 0.5, 0.1079], ["Ga", 0.6667, 0.8333, 0.1079], ["Ga", 0.5, 0.0, 0.1079], ["Ga", 0.6667, 0.3333, 0.1079], ["Ga", 0.8333, 0.6667, 0.1079], ["Ga", 0.8333, 0.1667, 0.1079], ["N", 0.1667, 0.6667, 0.1212], ["N", 0.3333, 1.0, 0.1212], ["N", 0.1667, 0.1667, 0.1212], ["N", 0.3333, 0.5, 0.1212], ["N", 0.5, 0.8333, 0.1212], ["N", 0.5, 0.3333, 0.1212], ["N", 0.6667, 0.6667, 0.1212], ["N", 0.8333, 1.0, 0.1212], ["N", 0.6667, 0.1667, 0.1212], ["N", 0.8333, 0.5, 0.1212], ["N", 0.0, 0.8333, 0.1212], ["N", 1.0, 0.3333, 0.1212], ["Ga", 0.1667, 0.6667, 0.1618], ["Ga", 0.3333, 1.0, 0.1618], ["Ga", 0.1667, 0.1667, 0.1618], ["Ga", 0.3333, 0.5, 0.1618], ["Ga", 0.5, 0.8333, 0.1618], ["Ga", 0.5, 0.3333, 0.1618], ["Ga", 0.6667, 0.6667, 0.1618], ["Ga", 0.8333, 1.0, 0.1618], ["Ga", 0.6667, 0.1667, 0.1618], ["Ga", 0.8333, 0.5, 0.1618], ["Ga", 0.0, 0.8333, 0.1618], ["Ga", 1.0, 0.3333, 0.1618], ["N", 0.0, 0.5, 0.1751], ["N", 0.1667, 0.8333, 0.1751], ["N", 0.0, 0.0, 0.1751], ["N", 0.1667, 0.3333, 0.1751], ["N", 0.3333, 0.6667, 0.1751], ["N", 0.3333, 0.1667, 0.1751], ["N", 0.5, 0.5, 0.1751], ["N", 0.6667, 0.8333, 0.1751], ["N", 0.5, 0.0, 0.1751], ["N", 0.6667, 0.3333, 0.1751], ["N", 0.8333, 0.6667, 0.1751], ["N", 0.8333, 0.1667, 0.1751], ["Ga", 0.0, 0.5, 0.2157], ["Ga", 0.1667, 0.8333, 0.2157], ["Ga", 0.0, 0.0, 0.2157], ["Ga", 0.1667, 0.3333, 0.2157], ["Ga", 0.3333, 0.6667, 0.2157], ["Ga", 0.3333, 0.1667, 0.2157], ["Ga", 0.5, 0.5, 0.2157], ["Ga", 0.6667, 0.8333, 0.2157], ["Ga", 0.5, 0.0, 0.2157], ["Ga", 0.6667, 0.3333, 0.2157], ["Ga", 0.8333, 0.6667, 0.2157], ["Ga", 0.8333, 0.1667, 0.2157], ["N", 0.1667, 0.6667, 0.229], ["N", 0.3333, 1.0, 0.229], ["N", 0.1667, 0.1667, 0.229], ["N", 0.3333, 0.5, 0.229], ["N", 0.5, 0.8333, 0.229], ["N", 0.5, 0.3333, 0.229], ["N", 0.6667, 0.6667, 0.229], ["N", 0.8333, 1.0, 0.229], ["N", 0.6667, 0.1667, 0.229], ["N", 0.8333, 0.5, 0.229], ["N", 0.0, 0.8333, 0.229], ["N", 1.0, 0.3333, 0.229], ["H", 0.3333, 1.0, 0.2502], ["H", 0.1667, 0.1667, 0.2502], ["H", 0.3333, 0.5, 0.2502], ["H", 0.5, 0.8333, 0.2502], ["H", 0.6667, 0.6667, 0.2502], ["H", 0.6667, 0.1667, 0.2502], ["H", 0.8333, 0.5, 0.2502], ["H", 0.0, 0.8333, 0.2502], ["H", 1.0, 0.3333, 0.2502], ["O", 0.4747, 0.5492, 0.6228], ["O", 0.5087, 0.6162, 0.8103], ["O", 0.4541, 0.9534, 0.6218], ["O", 0.2676, 0.3988, 0.6903], ["O", 0.5601, 0.4619, 0.7775], ["P", 0.4811, 0.6869, 0.6314], ["O", 0.7781, 0.9523, 0.876], ["O", 0.485, 0.1968, 0.6638], ["O", 0.3453, 0.1918, 0.8844], ["O", 0.663, 0.3231, 0.9624], ["O", 0.3422, 0.677, 0.6177], ["O", 0.2613, 0.2005, 0.6539], ["O", 0.4018, 0.9249, 0.685], ["O", 0.6829, 0.3175, 0.7559], ["O", 0.8874, 0.3129, 0.655], ["O", 0.8306, 0.8616, 0.9204], ["Ta", 0.6793, 0.6498, 0.7903], ["Ta", 0.3306, 0.8283, 0.649], ["O", 0.4065, 0.1898, 0.7713], ["O", 0.7755, 0.7772, 0.7102], ["O", 0.8295, 0.717, 0.9613], ["O", 0.562, 0.4296, 0.8933], ["O", 0.8783, 0.2337, 0.9629], ["Ta", 0.3509, 0.1137, 0.8465], ["O", 0.0694, 0.0491, 0.6195], ["Ta", 0.5325, 0.1068, 0.6951], ["O", 0.0967, 0.4344, 0.9303], ["O", 0.5295, 0.8123, 0.844], ["P", 0.5898, 0.1909, 0.9443], ["O", 0.9075, 0.3064, 0.8825], ["P", 0.8821, 0.989, 0.8973], ["O", 0.2554, 0.9228, 0.7726], ["O", 0.805, 0.9266, 0.6697], ["O", 0.9676, 0.9805, 0.9633], ["O", 0.3346, 0.2006, 0.9653], ["O", 0.3962, 0.176, 0.6162], ["O", 0.7343, 0.8036, 0.8168], ["P", 0.7904, 0.7831, 0.6766], ["O", 0.1534, 0.7007, 0.6654], ["O", 0.1637, 0.7913, 0.6193], ["O", 0.1741, 0.6864, 0.9246], ["O", 0.1541, 0.089, 0.766], ["O", 0.9855, 0.5091, 0.6204], ["P", 0.2115, 0.8467, 0.9287], ["O", 0.7374, 0.5604, 0.8177], ["O", 0.616, 0.8085, 0.6191], ["O", 0.1815, 0.8577, 0.9598], ["O", 0.953, 0.0751, 0.7433], ["O", 0.0355, 0.1803, 0.6587], ["Ta", 0.5136, 0.3453, 0.7467], ["O", 0.7358, 0.2924, 0.7059], ["O", 0.5061, 0.063, 0.9626], ["P", 0.856, 0.4112, 0.6392], ["O", 0.2783, 0.6167, 0.9629], ["P", 0.3376, 0.3336, 0.9553], ["O", 0.4694, 0.4673, 0.9646], ["O", 0.3481, 0.3699, 0.7389], ["O", 0.8136, 0.1037, 0.6205], ["O", 0.0291, 0.0068, 0.8892], ["O", 0.723, 0.34, 0.6216], ["O", 0.2536, 0.0845, 0.8112], ["P", 0.1436, 0.5702, 0.946], ["O", 0.4935, 0.3203, 0.8405], ["O", 0.0866, 0.8448, 0.9122], ["O", 0.1033, 0.3279, 0.7323], ["O", 0.3489, 0.942, 0.9175], ["O", 0.4535, 0.7341, 0.6597], ["O", 0.4662, 0.0552, 0.8442], ["O", 0.2035, 0.3293, 0.964], ["O", 0.6334, 0.5209, 0.7236], ["P", 0.3536, 0.1322, 0.6462], ["O", 0.0235, 0.5529, 0.9648], ["P", 0.133, 0.1856, 0.6366], ["O", 0.8591, 0.5204, 0.6596], ["O", 0.8691, 0.4402, 0.9149], ["P", 0.7196, 0.2375, 0.7353], ["P", 0.2367, 0.3265, 0.7166], ["O", 0.6866, 0.1708, 0.9251], ["Ta", 0.6493, 0.4838, 0.8516], ["O", 0.8605, 0.2436, 0.7473], ["P", 0.0512, 0.8755, 0.881], ["P", 0.8336, 0.8528, 0.9523], ["Ta", 0.8284, 0.1084, 0.6587], ["P", 0.08, 0.0411, 0.7374], ["O", 0.1688, 0.1584, 0.7147], ["O", 0.8966, 0.1672, 0.7007], ["O", 0.1841, 0.9457, 0.8637], ["Ta", 0.8969, 0.2789, 0.9241], ["O", 0.6756, 0.6619, 0.6632], ["O", 0.1848, 0.3157, 0.6186], ["O", 0.7744, 0.4284, 0.8663], ["O", 0.0364, 0.5735, 0.8736], ["O", 0.9403, 0.8012, 0.6715], ["O", 0.9236, 0.1209, 0.9153], ["P", 0.9083, 0.4499, 0.8826], ["P", 0.5895, 0.7301, 0.8342], ["O", 0.8856, 0.7013, 0.6176], ["O", 0.0396, 0.9034, 0.7273], ["P", 0.4449, 0.2976, 0.9045], ["O", 0.6114, 0.6358, 0.8568], ["O", 0.6137, 0.7061, 0.7525], ["Ta", 0.0008, 0.706, 0.6463], ["O", 0.6084, 0.0809, 0.7321], ["O", 0.7013, 0.852, 0.963], ["O", 0.8148, 0.6872, 0.7577], ["O", 0.4641, 0.2069, 0.7169], ["O", 0.4934, 0.2189, 0.9245], ["P", 0.7079, 0.672, 0.7349], ["O", 0.6583, 0.0811, 0.6707], ["P", 0.2719, 0.0569, 0.7803], ["O", 0.2619, 0.9794, 0.6526], ["O", 0.3455, 0.3324, 0.9229], ["O", 0.9225, 0.7571, 0.8706], ["P", 0.9513, 0.202, 0.7291]]}, "structure_after_r2scan": {"lattice_angstrom": [[9.567, 5.524, 0.0], [-9.567, 5.524, 0.0], [0.0, 0.0, 48.154]], "sites_fractional": [["Ga", 0.9978, 0.4985, 0.5817], ["Ga", 0.1639, 0.8293, 0.5826], ["Ga", 0.0066, 0.0023, 0.582], ["Ga", 0.1659, 0.3306, 0.5813], ["Ga", 0.3294, 0.6662, 0.5791], ["Ga", 0.3372, 0.1658, 0.5802], ["Ga", 0.4965, 0.5045, 0.5848], ["Ga", 0.6623, 0.8303, 0.5822], ["Ga", 0.4916, 0.992, 0.5848], ["Ga", 0.6702, 0.3314, 0.5839], ["Ga", 0.8352, 0.6679, 0.5813], ["Ga", 0.8271, 0.1553, 0.5845], ["N", 0.1617, 0.6623, 0.568], ["N", 0.3301, 0.9951, 0.5688], ["N", 0.1714, 0.1681, 0.5679], ["N", 0.3304, 0.4974, 0.5687], ["N", 0.4988, 0.8333, 0.568], ["N", 0.5057, 0.3407, 0.5708], ["N", 0.6651, 0.6644, 0.5699], ["N", 0.8343, 0.9941, 0.5697], ["N", 0.6617, 0.1597, 0.571], ["N", 0.8317, 0.498, 0.5688], ["N", 0.0024, 0.8359, 0.5686], ["N", 0.9942, 0.3268, 0.5707], ["Ga", 0.1657, 0.6663, 0.5281], ["Ga", 0.3332, 0.9985, 0.5287], ["Ga", 0.1673, 0.1667, 0.528], ["Ga", 0.3335, 0.4994, 0.5284], ["Ga", 0.5005, 0.8347, 0.5283], ["Ga", 0.5021, 0.336, 0.5295], ["Ga", 0.6661, 0.6662, 0.5292], ["Ga", 0.8335, 0.9991, 0.5291], ["Ga", 0.6655, 0.165, 0.5298], ["Ga", 0.8327, 0.4995, 0.5287], ["Ga", 0.0009, 0.8342, 0.5286], ["Ga", 0.9986, 0.3321, 0.5293], ["N", 0.0, 0.5, 0.5154], ["N", 0.1667, 0.8333, 0.5154], ["N", 0.0, 0.0, 0.5154], ["N", 0.1667, 0.3333, 0.5154], ["N", 0.3333, 0.6667, 0.5154], ["N", 0.3333, 0.1667, 0.5154], ["N", 0.5, 0.5, 0.5154], ["N", 0.6667, 0.8333, 0.5154], ["N", 0.5, 0.0, 0.5154], ["N", 0.6667, 0.3333, 0.5154], ["N", 0.8333, 0.6667, 0.5154], ["N", 0.8333, 0.1667, 0.5154], ["Ga", 0.0, 0.5, 0.4748], ["Ga", 0.1667, 0.8333, 0.4748], ["Ga", 0.0, 0.0, 0.4748], ["Ga", 0.1667, 0.3333, 0.4748], ["Ga", 0.3333, 0.6667, 0.4748], ["Ga", 0.3333, 0.1667, 0.4748], ["Ga", 0.5, 0.5, 0.4748], ["Ga", 0.6667, 0.8333, 0.4748], ["Ga", 0.5, 0.0, 0.4748], ["Ga", 0.6667, 0.3333, 0.4748], ["Ga", 0.8333, 0.6667, 0.4748], ["Ga", 0.8333, 0.1667, 0.4748], ["N", 0.1667, 0.6667, 0.4615], ["N", 0.3333, 1.0, 0.4615], ["N", 0.1667, 0.1667, 0.4615], ["N", 0.3333, 0.5, 0.4615], ["N", 0.5, 0.8333, 0.4615], ["N", 0.5, 0.3333, 0.4615], ["N", 0.6667, 0.6667, 0.4615], ["N", 0.8333, 1.0, 0.4615], ["N", 0.6667, 0.1667, 0.4615], ["N", 0.8333, 0.5, 0.4615], ["N", 0.0, 0.8333, 0.4615], ["N", 1.0, 0.3333, 0.4615], ["Ga", 0.1667, 0.6667, 0.4209], ["Ga", 0.3333, 1.0, 0.4209], ["Ga", 0.1667, 0.1667, 0.4209], ["Ga", 0.3333, 0.5, 0.4209], ["Ga", 0.5, 0.8333, 0.4209], ["Ga", 0.5, 0.3333, 0.4209], ["Ga", 0.6667, 0.6667, 0.4209], ["Ga", 0.8333, 1.0, 0.4209], ["Ga", 0.6667, 0.1667, 0.4209], ["Ga", 0.8333, 0.5, 0.4209], ["Ga", 0.0, 0.8333, 0.4209], ["Ga", 1.0, 0.3333, 0.4209], ["N", 0.0, 0.5, 0.4076], ["N", 0.1667, 0.8333, 0.4076], ["N", 0.0, 0.0, 0.4076], ["N", 0.1667, 0.3333, 0.4076], ["N", 0.3333, 0.6667, 0.4076], ["N", 0.3333, 0.1667, 0.4076], ["N", 0.5, 0.5, 0.4076], ["N", 0.6667, 0.8333, 0.4076], ["N", 0.5, 0.0, 0.4076], ["N", 0.6667, 0.3333, 0.4076], ["N", 0.8333, 0.6667, 0.4076], ["N", 0.8333, 0.1667, 0.4076], ["Ga", 0.0, 0.5, 0.3669], ["Ga", 0.1667, 0.8333, 0.3669], ["Ga", 0.0, 0.0, 0.3669], ["Ga", 0.1667, 0.3333, 0.3669], ["Ga", 0.3333, 0.6667, 0.3669], ["Ga", 0.3333, 0.1667, 0.3669], ["Ga", 0.5, 0.5, 0.3669], ["Ga", 0.6667, 0.8333, 0.3669], ["Ga", 0.5, 0.0, 0.3669], ["Ga", 0.6667, 0.3333, 0.3669], ["Ga", 0.8333, 0.6667, 0.3669], ["Ga", 0.8333, 0.1667, 0.3669], ["N", 0.1667, 0.6667, 0.3536], ["N", 0.3333, 1.0, 0.3536], ["N", 0.1667, 0.1667, 0.3536], ["N", 0.3333, 0.5, 0.3536], ["N", 0.5, 0.8333, 0.3536], ["N", 0.5, 0.3333, 0.3536], ["N", 0.6667, 0.6667, 0.3536], ["N", 0.8333, 1.0, 0.3536], ["N", 0.6667, 0.1667, 0.3536], ["N", 0.8333, 0.5, 0.3536], ["N", 0.0, 0.8333, 0.3536], ["N", 1.0, 0.3333, 0.3536], ["H", 0.3333, 1.0, 0.3324], ["H", 0.1667, 0.1667, 0.3324], ["H", 0.3333, 0.5, 0.3324], ["H", 0.5, 0.8333, 0.3324], ["H", 0.6667, 0.6667, 0.3324], ["H", 0.6667, 0.1667, 0.3324], ["H", 0.8333, 0.5, 0.3324], ["H", 0.0, 0.8333, 0.3324], ["H", 1.0, 0.3333, 0.3324], ["Ga", 0.0013, 0.5037, 0.0015], ["Ga", 0.1669, 0.8348, 0.9982], ["Ga", 0.998, 0.0002, 0.0007], ["Ga", 0.1685, 0.3341, 0.0015], ["Ga", 0.3266, 0.662, 0.9998], ["Ga", 0.3328, 0.1666, 0.0031], ["Ga", 0.5002, 0.4998, 0.0021], ["Ga", 0.6673, 0.8367, 0.0008], ["Ga", 0.5028, 0.0074, 0.9997], ["Ga", 0.6668, 0.3322, 0.0006], ["Ga", 0.8333, 0.6708, 0.999], ["Ga", 0.8398, 0.1737, 0.9986], ["N", 0.168, 0.6723, 0.0139], ["N", 0.3329, 0.9993, 0.0131], ["N", 0.1631, 0.1645, 0.0144], ["N", 0.3345, 0.502, 0.0143], ["N", 0.4966, 0.8341, 0.011], ["N", 0.5026, 0.3338, 0.0147], ["N", 0.6659, 0.6678, 0.0135], ["N", 0.8334, 0.0049, 0.0137], ["N", 0.6714, 0.1685, 0.0137], ["N", 0.832, 0.5031, 0.0123], ["N", 0.0016, 0.8339, 0.013], ["N", 0.0053, 0.339, 0.0138], ["Ga", 0.1672, 0.6682, 0.0539], ["Ga", 0.3328, 0.9988, 0.0538], ["Ga", 0.1654, 0.166, 0.0545], ["Ga", 0.3333, 0.5004, 0.0544], ["Ga", 0.4992, 0.8334, 0.0531], ["Ga", 0.501, 0.3336, 0.0546], ["Ga", 0.667, 0.6668, 0.054], ["Ga", 0.8337, 0.0016, 0.0538], ["Ga", 0.6679, 0.1668, 0.0538], ["Ga", 0.8329, 0.5008, 0.0535], ["Ga", 0.0007, 0.8332, 0.0535], ["Ga", 0.0004, 0.3336, 0.054], ["N", 0.0, 0.5, 0.0672], ["N", 0.1667, 0.8333, 0.0672], ["N", 0.0, 0.0, 0.0672], ["N", 0.1667, 0.3333, 0.0672], ["N", 0.3333, 0.6667, 0.0672], ["N", 0.3333, 0.1667, 0.0672], ["N", 0.5, 0.5, 0.0672], ["N", 0.6667, 0.8333, 0.0672], ["N", 0.5, 0.0, 0.0672], ["N", 0.6667, 0.3333, 0.0672], ["N", 0.8333, 0.6667, 0.0672], ["N", 0.8333, 0.1667, 0.0672], ["Ga", 0.0, 0.5, 0.1079], ["Ga", 0.1667, 0.8333, 0.1079], ["Ga", 0.0, 0.0, 0.1079], ["Ga", 0.1667, 0.3333, 0.1079], ["Ga", 0.3333, 0.6667, 0.1079], ["Ga", 0.3333, 0.1667, 0.1079], ["Ga", 0.5, 0.5, 0.1079], ["Ga", 0.6667, 0.8333, 0.1079], ["Ga", 0.5, 0.0, 0.1079], ["Ga", 0.6667, 0.3333, 0.1079], ["Ga", 0.8333, 0.6667, 0.1079], ["Ga", 0.8333, 0.1667, 0.1079], ["N", 0.1667, 0.6667, 0.1212], ["N", 0.3333, 1.0, 0.1212], ["N", 0.1667, 0.1667, 0.1212], ["N", 0.3333, 0.5, 0.1212], ["N", 0.5, 0.8333, 0.1212], ["N", 0.5, 0.3333, 0.1212], ["N", 0.6667, 0.6667, 0.1212], ["N", 0.8333, 1.0, 0.1212], ["N", 0.6667, 0.1667, 0.1212], ["N", 0.8333, 0.5, 0.1212], ["N", 0.0, 0.8333, 0.1212], ["N", 1.0, 0.3333, 0.1212], ["Ga", 0.1667, 0.6667, 0.1618], ["Ga", 0.3333, 1.0, 0.1618], ["Ga", 0.1667, 0.1667, 0.1618], ["Ga", 0.3333, 0.5, 0.1618], ["Ga", 0.5, 0.8333, 0.1618], ["Ga", 0.5, 0.3333, 0.1618], ["Ga", 0.6667, 0.6667, 0.1618], ["Ga", 0.8333, 1.0, 0.1618], ["Ga", 0.6667, 0.1667, 0.1618], ["Ga", 0.8333, 0.5, 0.1618], ["Ga", 0.0, 0.8333, 0.1618], ["Ga", 1.0, 0.3333, 0.1618], ["N", 0.0, 0.5, 0.1751], ["N", 0.1667, 0.8333, 0.1751], ["N", 0.0, 0.0, 0.1751], ["N", 0.1667, 0.3333, 0.1751], ["N", 0.3333, 0.6667, 0.1751], ["N", 0.3333, 0.1667, 0.1751], ["N", 0.5, 0.5, 0.1751], ["N", 0.6667, 0.8333, 0.1751], ["N", 0.5, 0.0, 0.1751], ["N", 0.6667, 0.3333, 0.1751], ["N", 0.8333, 0.6667, 0.1751], ["N", 0.8333, 0.1667, 0.1751], ["Ga", 0.0, 0.5, 0.2157], ["Ga", 0.1667, 0.8333, 0.2157], ["Ga", 0.0, 0.0, 0.2157], ["Ga", 0.1667, 0.3333, 0.2157], ["Ga", 0.3333, 0.6667, 0.2157], ["Ga", 0.3333, 0.1667, 0.2157], ["Ga", 0.5, 0.5, 0.2157], ["Ga", 0.6667, 0.8333, 0.2157], ["Ga", 0.5, 0.0, 0.2157], ["Ga", 0.6667, 0.3333, 0.2157], ["Ga", 0.8333, 0.6667, 0.2157], ["Ga", 0.8333, 0.1667, 0.2157], ["N", 0.1667, 0.6667, 0.229], ["N", 0.3333, 1.0, 0.229], ["N", 0.1667, 0.1667, 0.229], ["N", 0.3333, 0.5, 0.229], ["N", 0.5, 0.8333, 0.229], ["N", 0.5, 0.3333, 0.229], ["N", 0.6667, 0.6667, 0.229], ["N", 0.8333, 1.0, 0.229], ["N", 0.6667, 0.1667, 0.229], ["N", 0.8333, 0.5, 0.229], ["N", 0.0, 0.8333, 0.229], ["N", 1.0, 0.3333, 0.229], ["H", 0.3333, 1.0, 0.2502], ["H", 0.1667, 0.1667, 0.2502], ["H", 0.3333, 0.5, 0.2502], ["H", 0.5, 0.8333, 0.2502], ["H", 0.6667, 0.6667, 0.2502], ["H", 0.6667, 0.1667, 0.2502], ["H", 0.8333, 0.5, 0.2502], ["H", 0.0, 0.8333, 0.2502], ["H", 1.0, 0.3333, 0.2502], ["O", 0.4641, 0.5406, 0.6224], ["O", 0.486, 0.5815, 0.8109], ["O", 0.4487, 0.9456, 0.6215], ["O", 0.2663, 0.3804, 0.6924], ["O", 0.5449, 0.4345, 0.7793], ["P", 0.4725, 0.6786, 0.6314], ["O", 0.7653, 0.9382, 0.8761], ["O", 0.487, 0.197, 0.6637], ["O", 0.3402, 0.1742, 0.8852], ["O", 0.664, 0.315, 0.9623], ["O", 0.3344, 0.6704, 0.6176], ["O", 0.2655, 0.2029, 0.6524], ["O", 0.3976, 0.9178, 0.6846], ["O", 0.6681, 0.2943, 0.757], ["O", 0.8922, 0.3041, 0.6547], ["O", 0.8223, 0.8488, 0.9203], ["Ta", 0.6619, 0.6263, 0.7913], ["Ta", 0.324, 0.8233, 0.649], ["O", 0.3867, 0.1531, 0.7709], ["O", 0.7546, 0.7502, 0.711], ["O", 0.8243, 0.7084, 0.9613], ["O", 0.5621, 0.4109, 0.8938], ["O", 0.8779, 0.2237, 0.9625], ["Ta", 0.3408, 0.0944, 0.8471], ["O", 0.0716, 0.0419, 0.6191], ["Ta", 0.5272, 0.0995, 0.695], ["O", 0.0998, 0.4266, 0.9296], ["O", 0.4938, 0.7669, 0.8462], ["P", 0.591, 0.1827, 0.9443], ["O", 0.9112, 0.2936, 0.882], ["P", 0.8714, 0.9747, 0.897], ["O", 0.2183, 0.8896, 0.7765], ["O", 0.7897, 0.9101, 0.6714], ["O", 0.9632, 0.9722, 0.9628], ["O", 0.3336, 0.1944, 0.9655], ["O", 0.4018, 0.1731, 0.6158], ["O", 0.705, 0.7765, 0.8176], ["P", 0.7731, 0.765, 0.6777], ["O", 0.1464, 0.6945, 0.665], ["O", 0.1541, 0.7877, 0.6196], ["O", 0.1696, 0.6771, 0.9244], ["O", 0.1349, 0.0674, 0.7675], ["O", 0.9849, 0.5037, 0.6206], ["P", 0.2012, 0.8355, 0.9286], ["O", 0.7303, 0.5443, 0.818], ["O", 0.6083, 0.7994, 0.6191], ["O", 0.1703, 0.8445, 0.9598], ["O", 0.9382, 0.0583, 0.7437], ["O", 0.0296, 0.158, 0.6599], ["Ta", 0.4977, 0.3186, 0.7489], ["O", 0.7285, 0.2831, 0.7069], ["O", 0.51, 0.0532, 0.9624], ["P", 0.857, 0.4003, 0.6393], ["O", 0.2763, 0.6107, 0.9627], ["P", 0.3369, 0.3269, 0.9551], ["O", 0.4684, 0.4613, 0.9643], ["O", 0.333, 0.3446, 0.7418], ["O", 0.8137, 0.0936, 0.6207], ["O", 0.0157, 0.9884, 0.8879], ["O", 0.7262, 0.3265, 0.621], ["O", 0.2404, 0.0735, 0.8125], ["P", 0.1417, 0.5607, 0.9455], ["O", 0.4903, 0.2997, 0.841], ["O", 0.0737, 0.8289, 0.9123], ["O", 0.0937, 0.3118, 0.7329], ["O", 0.3373, 0.9345, 0.9175], ["O", 0.4446, 0.7248, 0.6596], ["O", 0.4507, 0.0303, 0.8436], ["O", 0.2029, 0.323, 0.9638], ["O", 0.615, 0.4931, 0.7247], ["P", 0.3569, 0.1326, 0.6459], ["O", 0.0195, 0.5388, 0.9642], ["P", 0.1279, 0.1761, 0.6369], ["O", 0.8523, 0.506, 0.6596], ["O", 0.8742, 0.4315, 0.9135], ["P", 0.7104, 0.2219, 0.7357], ["P", 0.2275, 0.3071, 0.7186], ["O", 0.6868, 0.1656, 0.9243], ["Ta", 0.6449, 0.4633, 0.8521], ["O", 0.8516, 0.2307, 0.7478], ["P", 0.038, 0.8564, 0.8809], ["P", 0.8283, 0.8441, 0.9522], ["Ta", 0.8225, 0.0951, 0.6593], ["P", 0.0631, 0.0209, 0.7385], ["O", 0.1556, 0.1384, 0.7162], ["O", 0.8878, 0.1557, 0.701], ["O", 0.1713, 0.9249, 0.8638], ["Ta", 0.8975, 0.2702, 0.9236], ["O", 0.6597, 0.6472, 0.6631], ["O", 0.166, 0.3049, 0.6193], ["O", 0.7752, 0.4105, 0.8654], ["O", 0.0391, 0.5595, 0.8716], ["O", 0.9235, 0.7837, 0.6723], ["O", 0.9178, 0.1076, 0.9148], ["P", 0.9119, 0.4373, 0.8811], ["P", 0.5608, 0.6938, 0.8351], ["O", 0.8748, 0.6892, 0.6179], ["O", 0.0202, 0.8831, 0.7282], ["P", 0.441, 0.2818, 0.9048], ["O", 0.5939, 0.6054, 0.8573], ["O", 0.5928, 0.6775, 0.7532], ["Ta", 0.9899, 0.6948, 0.6469], ["O", 0.6032, 0.0654, 0.7311], ["O", 0.6973, 0.8451, 0.963], ["O", 0.7965, 0.6624, 0.7583], ["O", 0.4522, 0.1893, 0.717], ["O", 0.488, 0.2057, 0.9257], ["P", 0.688, 0.6438, 0.7358], ["O", 0.6546, 0.0765, 0.6697], ["P", 0.2486, 0.0307, 0.7822], ["O", 0.263, 0.9798, 0.6521], ["O", 0.3443, 0.3226, 0.9228], ["O", 0.9096, 0.7359, 0.8709], ["P", 0.9414, 0.188, 0.7296]]}, "definitions": "The barrier for holes is the channel's valence edge less the insulator's, and that for electrons is the insulator's conduction edge less the channel's. By our own rule, the glass's valence edge passes over one filled level for every 20 anions, which in oxides usually puts it 0.2 to 0.7 eV under the highest, and with nitrogen can put it further. Its conduction edge passes over up to as many empty levels that are spread over fewer than ten atoms.", "run_times": ["r²SCAN and HSE06 on the channel's crystal (4 atoms): 11 s on 16 vCPUs (Intel Xeon).", "melt, quench and vibrations of the glass with PET-MAD, 6 runs (105 atoms): 1,469 to 3,062 s each on 4 vCPUs (AMD EPYC, Intel Xeon).", "r²SCAN relaxation of the glass in the DFT code, 6 runs (105 atoms): 200 to 850 s each on 16 vCPUs (AMD EPYC, Intel Xeon).", "levels of the glass in the DFT code, once with HSE06 and twice with dielectric-dependent PBE0, 6 runs (105 atoms): 244 to 574 s each on 16 vCPUs (AMD EPYC, Intel Xeon).", "melt and quench of the insulator on the channel with PET-MAD, 10 runs (282 atoms): 712 to 2,205 s each on 16 vCPUs (AMD EPYC, Intel Xeon).", "r²SCAN relaxation of the stack in the DFT code, 10 runs (372 atoms): 565 to 1,370 s each on 16 vCPUs (AMD EPYC, Intel Xeon)."]}